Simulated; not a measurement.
{"formula": "Mn2GeO4", "space_group": "Pbam", "property": "electronic permittivity and Born charges", "method": {"name": "HSE06 perturbation theory, with the ions held, on the structure from r²SCAN+U (U = 1.7 eV on Mn), in its magnetic order", "program": "dft", "known_error": "In our tests of HSE06 on 15 magnetic insulators, beside four in which it gave no value or didn't finish, the electronic permittivity was typically 6% from the measured one, and no crystal's mean error was much over 10%, except in two compounds of Eu, whose values were 20 and 51% too high."}, "notes": ["The indices and the reflectance, at normal incidence, hold well below the gap and above the vibrations, and the polarisability is by Clausius and Mossotti's relation. A single permittivity is a mean over directions, and the single index and the reflectance follow from the mean electronic permittivity. The principal indices are listed lowest first, and the birefringence is their spread.", "Tensors have x along a and y in the plane of a and b, and a Born tensor is that of the atom at its site's listed position, with a row for each direction of the field. An element's sites are numbered in the structure's order.", "The structure's stability wasn't tested in HSE06.", "The remaining notes are on the crystal's structure and ground state.", "The measured crystal that matches it was made under high pressure, and may be only metastable at normal pressure.", "A real form can lie above another if it is made at high pressure or temperature. DFT can also misrank two forms, as r²SCAN puts rutile above anatase, and hcp Co above bcc.", "In our tests on oxides of divalent Mn or Ni, the gap in r²SCAN with a U was mostly too narrow, by up to 1.8 eV.", "r²SCAN+U can choose the wrong magnetic order, or give one to a crystal that really has none."], "caution": "Some of these results are doubtful; see the notes after them.", "values": {"electronic_permittivity": 4.16, "refractive_index": 2.04, "principal_refractive_indices": [2.019, 2.046, 2.051], "birefringence": 0.032, "reflectance_below_the_gap": 0.117, "electronic_polarisability_Å3_per_formula_unit": 8.85, "electronic_permittivity_tensor": [[4.19, 0, 0], [0, 4.08, 0], [0, 0, 4.21]], "born_charges_e": [{"site": "Mn", "mean": 2.43, "tensor": [[2.77, 0.21, 0], [0.26, 2.37, 0], [0, 0, 2.14]]}, {"site": "Ge", "mean": 3.96, "tensor": [[3.42, -0.26, 0], [-0.25, 3.86, 0], [0, 0, 4.6]]}, {"site": "O1", "mean": -2.24, "tensor": [[-2.38, -0.19, 0], [-0.23, -2.07, 0], [0, 0, -2.27]]}, {"site": "O2", "mean": -2.17, "tensor": [[-2.11, -0.02, 0], [0.13, -2.24, 0], [0, 0, -2.17]]}]}, "measured": ["Measured: refractive index 2.04 (high-pressure form, orthorhombic, mean index)."], "structure": {"cell": {"a": 5.251, "b": 9.352, "c": 2.943}, "sites": [["Mn", "4g", 0.0609, 0.3235, 0], ["Ge", "2b", 0, 0, 0.5], ["O", "4g", 0.2302, 0.0431, 0], ["O", "4h", 0.1303, 0.8139, 0.5]], "relaxed_in": "r²SCAN+U (U = 1.7 eV on Mn)", "starting_structure": "a measured one from the Crystallography Open Database"}, "ground_state": {"method": "r²SCAN+U", "program": "dft", "energy_above_hull_meV_per_atom": 17, "magnetic_order": "antiferromagnetic"}, "notes_on_the_results": {"notes": ["The field's k-mesh was a little too coarse. So HSE06's response is corrected by half of the change that PBEsol+U shows from that mesh to a converged one, since HSE06's electronic permittivity changed by about that share in our tests. Uncorrected, the mean electronic permittivity is 4.14.", "The remaining notes are on the crystal's structure and ground state.", "The crystal lies 17 meV per atom above another structure of this formula, a measured one (COD 9000261) in space group Imma.", "In rougher runs, whose k-points may differ, another magnetic order has nearly the lowest one's energy, and a gap in r²SCAN+U that is about 0.7 eV wider."]}, "run_times": {"this_property": ["HSE06 single point (28 atoms, 18 k-points, spin-polarised): 33 s on 16 vCPUs (AMD EPYC).", "HSE06 DFPT permittivity and Born charges with their ground state (28 atoms, 18 k-points, spin-polarised): 25 min on 32 vCPUs (AMD EPYC).", "PBEsol+U single point (28 atoms, 36 k-points, spin-polarised): 26 s on 4 vCPUs (Intel Xeon Platinum 8259CL).", "PBEsol+U single point (28 atoms, 144 k-points, spin-polarised): 14 s on 16 vCPUs (AMD EPYC).", "PBEsol+U single point with band energies, 2 runs (28 atoms, 144 k-points, spin-polarised): 18 s (bands at 16 k-points) and 31 s (bands at 73 k-points) on 16 vCPUs (AMD EPYC).", "PBEsol+U DFPT permittivity and Born charges with their ground state (28 atoms, 18 k-points, spin-polarised): 1.9 min on 16 vCPUs (AMD EPYC).", "PBEsol+U DFPT permittivity and Born charges with their ground state (28 atoms, 72 k-points, 144-point k-mesh for the field's response in a reduced basis, spin-polarised): 8.3 min on 32 vCPUs (AMD EPYC).", "Together these used 19 vCPU-hours."]}}